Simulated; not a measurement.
{"formula": "Ca6Rh2N", "space_group": "P2_1/c", "property": "orbital make-up of the electronic states", "method": {"name": "r²SCAN, with Löwdin's projections of the states", "program": "our DFT code", "known_error": "In our tests on 61 crystals, our DFT code and VASP agreed within 0.05 eV on a centre and 1 point on a share nine times in ten, but another choice of orbitals often changes a share by 10 to 60% of itself, and typically moves a centre by 0.1 eV, or by 0.3 for an early metal's d and 0.7 for a metal's p."}, "notes": ["Our DFT code projects the states on free atoms' orbitals, made orthogonal by Löwdin's method, and our own script averages over energy, so counts and shares are approximate.", "A shell's centre is the mean energy of the middle 80% of its filled states, over all its element's atoms, and its marks are the means around their 10% and 90% points. Its count includes its share of the bonds, so a formally empty shell has one too.", "What a shell has below the lowest energy that is counted, as in the 2s bands of N, O and F, is left out, so its count can be short.", "Energies are from the Fermi level, and states are counted down to −12 eV. A shell may have gaps between its marks, so its centre is a mean and needn't be a level. Weight in a distant band can pull a mark far out, and the centre too.", "Densities of states are of both spins, and are converged to about 5%, except beside narrow peaks and in dips. Those at the Fermi level are averaged over about 0.1 eV, so beside a steep edge they take in its tail.", "The empty d shell of Ca is projected on for the shares, and not for the counts.", "The d shell of Ca is wide enough to take in part of the neighbours' states, so its weight at the Fermi level can be too high."], "caution": "Some of these results are doubtful; see the notes after them.", "values": {"filled_shells": {"Rh 4d": {"electrons_per_atom": 9.1, "centre_eV": -1.59, "lower_mark_eV": -2.0, "upper_mark_eV": -1.3}, "N 2p": {"electrons_per_atom": 4.9, "centre_eV": -2.32, "lower_mark_eV": -3.0, "upper_mark_eV": -1.3}}, "states_at_the_fermi_level_per_eV_per_atom": 0.4, "mean_states_per_eV_per_atom_in_ranges_from_the_fermi_level": {"−1.5 to 0 eV": 0.82, "−0.3 to 0 eV": 0.4, "0 to 0.3 eV": 0.54, "0 to 1.5 eV": 0.56}, "shares_at_the_fermi_level_percent": {"Ca 3d": 42, "Rh 4d": 10, "N 2p": 6, "the rest": 42}, "states_at_the_fermi_level_per_eV_per_atom_of_its_element": {"Ca 3d": 0.25, "Rh 4d": 0.18, "N 2p": 0.23}}, "structure": {"cell": {"a": 6.549, "b": 7.356, "c": 11.341, "beta": 124.18}, "sites": [["Ca", "4e", 0.1168, 0.0401, 0.2388], ["Ca", "4e", 0.2113, 0.7063, 0.0594], ["Ca", "4e", 0.3638, 0.1567, 0.0601], ["Rh", "4e", 0.2828, 0.1019, 0.7505], ["N", "2a", 0, 0, 0]], "relaxed_in": "r²SCAN", "starting_structure": "a calculated one from the Alexandria database"}, "ground_state": {"method": "r²SCAN", "program": "our DFT code", "energy_above_hull_meV_per_atom": 45, "magnetic_order": "none"}, "notes_on_the_results": {"notes": ["Within 1.5 eV of the Fermi level the density of states, per eV and atom and averaged over about 0.1 eV, is highest (4.45) at the lower end of that range. Within 1.5 eV of the Fermi level it is lowest (0.12) at −1.05 eV.", "The rest of the states lies in shells that aren't named, such as most elements' outer s, or in no orbital, as between the atoms. At the Fermi level it is so large that the named shells are a poor description. Most metals' empty p shells aren't projected on, so their neighbours' counts and shares take in part of that weight."]}, "run_times": {"this_property": ["Our DFT code, r²SCAN single point with density of states, 2 runs (18 atoms, 120 k-points, 630-point k-mesh for the density of states): 45 to 74 s each on 16 vCPUs (AMD EPYC).", "Of these, the runs added for the analysis of the shells (methods run: r²SCAN) used 20 vCPU-minutes.", "Of these, the runs added for the analysis of the Fermi level (methods run: r²SCAN) used 12 vCPU-minutes.", "A calculation may also rest on runs that weren't added for it."]}}